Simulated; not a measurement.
{"formula": "Sr3Y(BO3)3", "space_group": "R-3", "property": "refractive index and optical absorption", "method": {"name": "r²SCAN by independent particles, moved to HSE06's gap, without excitons, local fields, phonons or spin–orbit coupling", "program": "dft", "known_error": "In our tests on 54 crystals with direct gaps over 1.2 eV, it missed the refractive index measured below the gap by 3% on average, while Abbe numbers were about a quarter too high, and absorption near the edge was often only half the measured."}, "notes": ["The onsets share the error of HSE06's gap. In our tests on 19 crystals other than halides to which it gave over 6 eV, HSE06 missed the measured gap, mostly an edge of absorption, by 0.65 eV on average, and was usually too narrow.", "The remaining notes are on the crystal's structure and ground state.", "The gap in r²SCAN is typically 20 to 30% too narrow, by our tests."], "structure": {"cell": {"a": 12.372, "c": 9.382}, "sites": [["Sr", "18f", 0.0418, 0.4647, 0.3132], ["Y", "3a", 0, 0, 0], ["Y", "3b", 0, 0, 0.5], ["B", "18f", 0.0561, 0.2013, 0.2378], ["O", "18f", 0.0068, 0.7408, 0.8072], ["O", "18f", 0.0465, 0.8797, 0.1443], ["O", "18f", 0.0584, 0.1763, 0.3816]], "relaxed_in": "r²SCAN", "starting_structure": "a calculated one from the Materials Project"}, "values": {"refractive_index_at_long_wavelengths": 1.71, "electronic_permittivity": 2.93, "refractive_index_at_589_nm": 1.73, "refractive_index_at_589_nm_by_polarisation": {"across c": 1.72, "along c": 1.74}, "birefringence_at_long_wavelengths": 0.013, "birefringence_at_589_nm": 0.013, "abbe_number": 62, "onset_of_direct_absorption_at_1_per_μm_eV": 7.09, "onset_above_band_gap_eV": 0.66, "onset_of_direct_absorption_at_10_per_μm_eV": 7.55, "direct_absorption_at_589_nm_per_μm": 0, "efficiency_of_an_ideal_solar_cell_0.5_μm_thick_by_direct_absorption_percent": 0.0}, "ground_state": {"method": "r²SCAN", "program": "dft", "energy_above_hull_meV_per_atom": 7, "magnetic_order": "none"}, "notes_on_the_results": {"notes": ["Every transition is moved up by 1.09 eV, which makes the least direct gap 6.47 eV, as in HSE06. The band gap in HSE06 is 6.44 eV, and without phonons nothing is absorbed between the two.", "The transition across r²SCAN's least direct gap, at Γ, is weak: its Kane energy 2|p|²/m is 0.03 eV, as a mean over polarisations (0.04 across c and 0.00 along c). That is summed over the 2 transitions within about 0.03 eV of the lowest. The first transition at that point whose mean Kane energy is 1 eV or more lies 0.72 eV higher.", "Direct absorption that is under 1 per μm, but can still matter in a thick piece, begins at the least direct gap of 6.47 eV.", "Some polarisation reaches 1 per μm at 7.04 eV, and at 7.13 eV all of them do, a spread of 0.09 eV. By axis, it is first reached at 7.13 eV across c and 7.04 eV along c.", "Up to 13 eV, the mean ε₂, smoothed, has a peak of 3.8 at 10.4 eV."]}, "run_times": {"this_property": ["HSE06 single point with band energies (32 atoms, 3×3×3 k-mesh, bands at 1 k-point): 31 s on 16 vCPUs (AMD EPYC).", "r²SCAN single point with independent-particle optics (32 atoms, 54 k-points, 131 empty bands): 14 min on 4 vCPUs (AMD EPYC).", "r²SCAN single point with independent-particle optics (32 atoms, 54 k-points, 1 k-point for the optics, 99 empty bands): 13 s on 16 vCPUs (AMD EPYC).", "Together these used 67 vCPU-minutes."]}}